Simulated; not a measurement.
{"formula": "Cu2InGaS4", "space_group": "I-42m", "property": "band gap under pressure", "method": {"name": "r²SCAN, from cells of slightly less and more volume with the shape and atoms relaxed, at 0 K", "program": "dft", "known_error": "In our tests of r²SCAN on nine mostly stiff crystals without moments, the gap's dE/d ln V was on average 1.0 eV from the measured one and its dE/dP 7 meV per GPa, though a soft crystal's error per GPa can be many times that."}, "notes": ["The remaining notes are on the crystal's structure and ground state.", "r²SCAN puts Cu's and Ag's filled d levels too high, so such a compound's gap is typically 0.6 to 1.1 eV too narrow, and can close."], "values": {"gap_slope_with_pressure_meV_per_GPa": 49.2, "gap_slope_with_log_volume_eV": -3.95, "least_direct_gap_slope_with_log_volume_eV": -3.95, "hydrostatic_bulk_modulus_GPa": 80.2}, "structure": {"cell": {"a": 5.427, "c": 10.775}, "sites": [["Cu", "4d", 0, 0.5, 0.25], ["In", "2a", 0, 0, 0], ["Ga", "2b", 0, 0, 0.5], ["S", "8i", 0.2346, 0.2346, 0.3672]], "relaxed_in": "r²SCAN", "starting_structure": "a calculated one from the Alexandria database"}, "ground_state": {"method": "r²SCAN", "program": "dft", "energy_above_hull_meV_per_atom": 3, "band_gap_eV": 0.59, "magnetic_order": "none"}, "notes_on_the_results": {"notes": ["With 2% less and more volume (steps of 0.02 in ln V), and the shape and atoms relaxed, the pressure changes by +1.68 and −1.53 GPa, which is a bulk modulus of 80.2 GPa. Each 1% of volume changes a by 0.31% and c by 0.37%.", "The r²SCAN gap changes by +80 meV when squeezed and by −78 meV when stretched, so dE/d ln V is −3.95 eV and dE/dP is 49.2 meV per GPa.", "The gap stays direct, so the least direct gap has nearly the same slope."]}, "run_times": {"this_property": ["r²SCAN relaxation in a fixed cell, 5 runs (8 atoms, 245 k-points): from 12 s (1 step) to 21 s (3 steps) on 4 vCPUs (AMD EPYC), summing to 79 s.", "r²SCAN single point with band energies, 3 runs (8 atoms, 147 k-points, bands at 40 k-points): 12 to 13 s each on 4 vCPUs (AMD EPYC), summing to 38 s.", "Together these used 7.8 vCPU-minutes."]}}